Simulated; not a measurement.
{"formula": "YBiSn2O7", "space_group": "Imma", "property": "elastic stiffness", "method": {"name": "r²SCAN, from the stresses under strains of about 1% with the atoms relaxed, at 0 K", "program": "dft", "known_error": "In our tests of r²SCAN on semiconductors and insulators without moments, the bulk modulus was typically 6% from the measured one (167 crystals), and the shear modulus 4%, mostly too high (57)."}, "notes": ["The constants are the independent ones, in Voigt's notation, with x along a and y in the plane of a and b.", "The first three moduli are a polycrystal's, as Hill's means of Reuss's and Voigt's bounds, and they give the sound speeds and the Debye temperature. The hydrostatic bulk modulus is a single crystal's, in the limit of zero pressure. The minimum conductivity is Cahill's estimate of what vibrations alone would carry in the same solid fully disordered, at high temperature, and isn't the crystal's.", "An elastically stable crystal can still have unstable vibrations.", "The values leave out spin–orbit coupling.", "The remaining notes are on the crystal's structure and ground state.", "With spin–orbit coupling a gap in r²SCAN is usually too narrow, so it needn't be nearer the real one than the gap without."], "values": {"bulk_modulus_GPa": 181, "shear_modulus_GPa": 90.6, "young_modulus_GPa": 233, "poisson_ratio": 0.29, "elastically_stable": true, "elastic_constants_GPa": {"C11": 299, "C12": 125, "C13": 118, "C22": 301, "C23": 115, "C33": 310, "C44": 84.2, "C55": 89.5, "C66": 96.1}, "density_g_per_cm3": 7.41, "hydrostatic_bulk_modulus_GPa": 181, "bulk_modulus_bounds_GPa": [181, 181], "shear_modulus_bounds_GPa": [90.5, 90.8], "universal_anisotropy_index": 0.01, "bulk_over_shear_modulus": 1.99, "young_moduli_along_x_y_z_GPa": [229, 232, 246], "linear_compressibilities_along_x_y_z_per_TPa": [1.85, 1.85, 1.83], "longitudinal_sound_speed_km_per_s": 6.38, "transverse_sound_speed_km_per_s": 3.5, "mean_sound_speed_km_per_s": 3.9, "debye_temperature_K": 491, "minimum_lattice_thermal_conductivity_W_per_m_K": 1.3}, "structure": {"cell": {"a": 7.397, "b": 7.455, "c": 10.526}, "sites": [["Y", "4a", 0, 0, 0], ["Bi", "4c", 0.25, 0.25, 0.25], ["Sn", "4b", 0, 0, 0.5], ["Sn", "4d", 0.25, 0.25, 0.75], ["O", "4e", 0, 0.25, 0.1158], ["O", "4e", 0, 0.25, 0.4172], ["O", "4e", 0, 0.25, 0.8344], ["O", "16j", 0.2123, 0.0432, 0.6226]], "relaxed_in": "r²SCAN", "starting_structure": "a calculated one from the Materials Project"}, "ground_state": {"method": "r²SCAN", "program": "dft", "energy_above_hull_meV_per_atom": 9, "magnetic_order": "none"}, "notes_on_the_results": {"notes": ["The remaining notes are on the crystal's structure and ground state.", "Without spin–orbit coupling, a wide gap in r²SCAN of an oxide of Bi is typically within about 10% of the measured edge of absorption."]}, "run_times": {"this_property": ["r²SCAN relaxation in a fixed cell for the elastic constants, 6 runs (22 atoms, 72 k-points): from 11 s (4 steps) to 15 s (3 steps) on 16 vCPUs (AMD EPYC), summing to 76 s."]}}